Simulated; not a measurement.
{"material": "amorphous Hf₀.₉Sr₀.₁O₁.₆₃N₀.₁₈ on 4H-SiC", "family": "amorphous insulators on GaN and silicon carbide", "design": {"channel": "4H-SiC", "host": "Hf", "guest": "Sr", "share": 0.1, "nitrogen": 0.1}, "what": "one cell of amorphous Hf₀.₉Sr₀.₁O₁.₆₃N₀.₁₈", "formula": "Hf32Sr4N6O59", "method": "Quenched from the melt with the learned potential PET-MAD, which also gave the vibrations, and relaxed with its cell in r²SCAN (our DFT code). The gap with vibrations is from one snapshot, so its difference from the gap at rest is noisy. A gap is at Γ. It passes over one filled level for every 20 anions, and up to as many empty ones that are spread over fewer than ten atoms. The optical permittivity is from r²SCAN in VASP.", "check_against_measurements": {"summary": "Barriers for holes were compared with 18 photoemission values from three groups, mostly of simple oxides on GaN. A change of insulator within one group's values was 0.63 eV off, against 1.03 eV for predicting no change, but among the metal oxides alone it was hardly better than predicting no change. Barriers for electrons failed the same check (1.6 eV off, no better than no change), and oxynitrides, the interface's own dipole and the other properties are unchecked.", "properties": {"barrier for holes": {"bar": "missed, with an error in a change of 0.63 eV, where 0.5 was allowed and predicting no change gives 1.03", "least_change_taken_as_resolved": "0.65 eV"}}, "failed": {"barrier for electrons": "an error in a change of 1.63 eV, against a bar of 0.50 and 1.60 for predicting no change"}}, "known_limit": "Against 12 measured cases on GaN and SiC, ten of this method's conduction edges were within about 0.8 eV, as often high as low. MgO's was about 3 eV too low, and that of an oxide of Al and Ti 1.5 eV too high. So a change in the barrier for electrons between insulators was no better than predicting none.", "caveats": ["By our own rule, a cell is partly crystallised if its cations' strongest Bragg peak is over half a perfect crystal's. Glassy ones have 0.15 to 0.4 of it, and some lie between.", "The hybrid's gaps of these glasses can miss those of real films by about 2 eV either way. Silica's is 9.9 eV against a measured 8.9 (Afanas'ev and Stesmans, 2000), and MgO's barriers on GaN are 2.3 eV for holes and 0.1 for electrons, against a measured 1.2 and 2.8 (Supardan and colleagues, 2019)."], "quench_ps": 13.8, "partly_crystallised": false, "density_g_cm3": 8.545, "optical_permittivity_zz": 4.227, "gap_ev": {"r2scan": 4.07, "hse06": 4.966, "dielectric_dependent_pbe0": 5.597, "dielectric_dependent_pbe0_with_vibrations": 5.546}, "cations": {"Hf": {"anions_around": 6.188, "median_bond_angstrom": 2.118}, "Sr": {"anions_around": 7.0, "median_bond_angstrom": 2.559}}, "largest_force_left_ev_angstrom": 0.062, "structure_from_learned_potential": {"lattice_angstrom": [[11.114, 0.0, 0.0], [0.0, 11.114, 0.0], [0.0, 0.0, 11.114]], "sites_fractional": [["O", 0.2136, 0.5469, 0.4414], ["O", 0.7398, 0.6694, 0.7796], ["O", 0.5616, 0.4031, 0.0924], ["O", 0.767, 0.8266, 0.3493], ["Hf", 0.3782, 0.3503, 0.7689], ["O", 0.611, 0.929, 0.0171], ["O", 0.9478, 0.9663, 0.6193], ["O", 0.285, 0.5341, 0.9791], ["N", 0.8819, 0.5737, 0.1577], ["Hf", 0.6438, 0.2384, 0.1269], ["Hf", 0.3661, 0.8648, 0.8019], ["O", 0.4412, 0.7012, 0.0929], ["O", 0.8085, 0.7797, 0.0237], ["Hf", 0.5517, 0.4447, 0.4887], ["O", 0.7168, 0.9448, 0.8057], ["O", 0.2177, 0.0585, 0.0499], ["Hf", 0.0519, 0.4893, 0.7457], ["O", 0.0644, 0.3597, 0.6089], ["O", 0.4682, 0.1633, 0.1314], ["O", 0.1034, 0.6443, 0.6459], ["Hf", 0.0621, 0.6493, 0.4567], ["Sr", 0.7956, 0.9702, 0.1444], ["O", 0.5935, 0.2641, 0.4927], ["Hf", 0.124, 0.1199, 0.2064], ["O", 0.6437, 0.6068, 0.2319], ["Hf", 0.8787, 0.2613, 0.9651], ["Hf", 0.809, 0.0717, 0.7012], ["Sr", 0.1115, 0.1781, 0.7289], ["O", 0.9995, 0.8058, 0.8652], ["O", 0.4221, 0.443, 0.6112], ["Sr", 0.416, 0.9189, 0.1168], ["N", 0.95, 0.5199, 0.396], ["O", 0.4102, 0.3418, 0.3592], ["Hf", 0.5152, 0.1227, 0.6139], ["Hf", 0.5899, 0.0698, 0.8894], ["O", 0.9822, 0.7525, 0.3279], ["Hf", 0.7543, 0.6502, 0.5986], ["Hf", 0.0547, 0.8311, 0.6896], ["Hf", 0.3058, 0.5855, 0.5962], ["Sr", 0.2867, 0.9147, 0.4125], ["O", 0.6322, 0.774, 0.5594], ["Hf", 0.8189, 0.6466, 0.3167], ["N", 0.8011, 0.3376, 0.1459], ["O", 0.6452, 0.4895, 0.642], ["Hf", 0.3462, 0.1801, 0.9999], ["Hf", 0.4561, 0.1706, 0.3225], ["Hf", 0.7558, 0.1702, 0.4181], ["Hf", 0.4596, 0.5369, 0.0214], ["O", 0.8446, 0.2205, 0.5888], ["O", 0.6348, 0.6045, 0.9736], ["O", 0.4085, 0.0187, 0.9235], ["O", 0.7168, 0.5494, 0.4452], ["O", 0.2656, 0.3064, 0.1195], ["O", 0.8623, 0.0434, 0.3565], ["O", 0.0818, 0.7732, 0.0946], ["O", 0.6946, 0.0347, 0.5411], ["N", 0.6399, 0.1352, 0.2802], ["O", 0.4983, 0.7662, 0.8549], ["O", 0.8835, 0.5061, 0.6657], ["O", 0.0231, 0.28, 0.0851], ["Hf", 0.2382, 0.6664, 0.1134], ["Hf", 0.668, 0.7968, 0.9072], ["O", 0.1693, 0.9447, 0.7808], ["O", 0.2902, 0.7489, 0.2638], ["Hf", 0.9588, 0.9088, 0.4233], ["O", 0.479, 0.2355, 0.8859], ["O", 0.917, 0.1356, 0.8292], ["O", 0.1088, 0.289, 0.3029], ["O", 0.2648, 0.8151, 0.9718], ["O", 0.298, 0.0917, 0.2779], ["O", 0.8665, 0.3039, 0.3704], ["O", 0.3242, 0.7512, 0.6616], ["O", 0.2465, 0.2856, 0.8837], ["O", 0.6483, 0.1606, 0.7358], ["O", 0.1151, 0.8336, 0.5122], ["O", 0.3654, 0.2117, 0.6558], ["O", 0.9056, 0.7382, 0.5534], ["O", 0.0241, 0.3466, 0.8611], ["O", 0.4513, 0.5972, 0.4472], ["Hf", 0.2487, 0.4102, 0.2788], ["Hf", 0.9549, 0.6798, 0.0179], ["O", 0.493, 0.4738, 0.8468], ["O", 0.4721, 0.9791, 0.7071], ["O", 0.0468, 0.5609, 0.9177], ["N", 0.1279, 0.5079, 0.1668], ["Hf", 0.7253, 0.4986, 0.099], ["O", 0.7844, 0.4169, 0.9193], ["Hf", 0.6692, 0.5054, 0.8174], ["Hf", 0.6264, 0.8972, 0.4391], ["Hf", 0.4686, 0.6684, 0.2806], ["Hf", 0.1458, 0.4054, 0.0031], ["N", 0.7233, 0.1525, 0.9922], ["O", 0.089, 0.9981, 0.3341], ["O", 0.3712, 0.5269, 0.2006], ["O", 0.2395, 0.4769, 0.7338], ["Hf", 0.111, 0.9174, 0.9745], ["O", 0.47, 0.0398, 0.4554], ["O", 0.006, 0.0176, 0.0914], ["Hf", 0.9116, 0.3839, 0.5302], ["Hf", 0.9607, 0.4012, 0.2362], ["O", 0.5048, 0.8416, 0.3181]]}, "structure_after_r2scan": {"lattice_angstrom": [[11.292, 0.332, 0.012], [0.332, 10.813, -0.057], [0.012, -0.057, 11.294]], "sites_fractional": [["O", 0.2073, 0.55, 0.4435], ["O", 0.7372, 0.6752, 0.7719], ["O", 0.5733, 0.3983, 0.0955], ["O", 0.7394, 0.8095, 0.2914], ["Hf", 0.3794, 0.3621, 0.7825], ["O", 0.6219, 0.925, 0.0216], ["O", 0.9611, 0.9638, 0.6126], ["O", 0.2992, 0.5221, 0.9717], ["N", 0.8782, 0.5555, 0.177], ["Hf", 0.6506, 0.2276, 0.1356], ["Hf", 0.3709, 0.8702, 0.8099], ["O", 0.4521, 0.699, 0.0833], ["O", 0.8306, 0.7583, 0.0184], ["Hf", 0.5362, 0.4522, 0.5011], ["O", 0.7235, 0.9409, 0.809], ["O", 0.2213, 0.062, 0.0556], ["Hf", 0.0237, 0.486, 0.7571], ["O", 0.0421, 0.362, 0.6163], ["O", 0.4726, 0.1651, 0.1367], ["O", 0.0744, 0.6387, 0.6437], ["Hf", 0.0413, 0.6457, 0.4541], ["Sr", 0.8122, 0.9532, 0.1374], ["O", 0.5852, 0.2658, 0.4836], ["Hf", 0.1501, 0.1477, 0.2082], ["O", 0.6448, 0.589, 0.2357], ["Hf", 0.8971, 0.2257, 0.9764], ["Hf", 0.809, 0.0644, 0.6967], ["Sr", 0.1217, 0.1863, 0.7306], ["O", 0.0188, 0.8245, 0.8491], ["O", 0.4052, 0.4646, 0.6233], ["Sr", 0.4244, 0.9217, 0.1156], ["N", 0.9511, 0.504, 0.3993], ["O", 0.3975, 0.351, 0.3634], ["Hf", 0.5141, 0.1102, 0.6153], ["Hf", 0.6022, 0.0723, 0.8973], ["O", 0.9784, 0.7612, 0.3236], ["Hf", 0.7253, 0.6597, 0.5945], ["Hf", 0.0913, 0.8397, 0.6936], ["Hf", 0.2641, 0.5835, 0.6141], ["Sr", 0.3047, 0.9098, 0.4141], ["O", 0.626, 0.7885, 0.5216], ["Hf", 0.8006, 0.6389, 0.3277], ["N", 0.8048, 0.3171, 0.1583], ["O", 0.6233, 0.5093, 0.646], ["Hf", 0.3515, 0.181, 0.0043], ["Hf", 0.4578, 0.1777, 0.3253], ["Hf", 0.7479, 0.1694, 0.4261], ["Hf", 0.4716, 0.5296, 0.0141], ["O", 0.8243, 0.2213, 0.5906], ["O", 0.6465, 0.5985, 0.9696], ["O", 0.42, 0.0185, 0.9201], ["O", 0.7197, 0.5245, 0.4561], ["O", 0.2634, 0.3067, 0.1274], ["O", 0.8313, 0.0046, 0.3783], ["O", 0.0886, 0.7962, 0.0912], ["O", 0.6856, 0.0349, 0.5444], ["N", 0.6399, 0.1172, 0.2866], ["O", 0.5125, 0.7734, 0.8484], ["O", 0.8539, 0.49, 0.6883], ["O", 0.0352, 0.2895, 0.0964], ["Hf", 0.2527, 0.6814, 0.1026], ["Hf", 0.6811, 0.7883, 0.9127], ["O", 0.1814, 0.9694, 0.7872], ["O", 0.2986, 0.7641, 0.2493], ["Hf", 0.9851, 0.9219, 0.4191], ["O", 0.481, 0.2409, 0.9006], ["O", 0.9129, 0.1386, 0.8136], ["O", 0.1234, 0.3066, 0.3102], ["O", 0.2719, 0.8196, 0.9666], ["O", 0.3049, 0.0951, 0.2845], ["O", 0.8802, 0.2775, 0.3798], ["O", 0.276, 0.7522, 0.6912], ["O", 0.2519, 0.2854, 0.8901], ["O", 0.6399, 0.1525, 0.7388], ["O", 0.1242, 0.8231, 0.5039], ["O", 0.3787, 0.2267, 0.6665], ["O", 0.8698, 0.7137, 0.5138], ["O", 0.0292, 0.3403, 0.8709], ["O", 0.4556, 0.6016, 0.4313], ["Hf", 0.2488, 0.4373, 0.2826], ["Hf", 0.9779, 0.6607, 0.0669], ["O", 0.5128, 0.4675, 0.8447], ["O", 0.4417, 0.9682, 0.681], ["O", 0.038, 0.5637, 0.9274], ["N", 0.1315, 0.5389, 0.1551], ["Hf", 0.7363, 0.485, 0.095], ["O", 0.7924, 0.4013, 0.9275], ["Hf", 0.6891, 0.5004, 0.8129], ["Hf", 0.6388, 0.9172, 0.3995], ["Hf", 0.4779, 0.6687, 0.2714], ["Hf", 0.1486, 0.41, 0.0049], ["N", 0.7305, 0.1432, 0.9981], ["O", 0.0802, 0.0259, 0.3206], ["O", 0.3734, 0.5323, 0.1939], ["O", 0.215, 0.4696, 0.7418], ["Hf", 0.1092, 0.929, 0.9643], ["O", 0.4703, 0.0461, 0.4507], ["O", 0.9855, 0.0564, 0.0389], ["Hf", 0.8913, 0.386, 0.5331], ["Hf", 0.9549, 0.3841, 0.2495], ["O", 0.5014, 0.8486, 0.3088]]}, "run_times": ["r²SCAN and HSE06 on the channel's crystal in our DFT code (8 atoms): 8 s on 16 vCPUs (Intel Xeon).", "melt, quench and vibrations of the glass with PET-MAD, 6 runs (101 atoms): 3,575 to 3,692 s each on 4 vCPUs (AMD EPYC).", "r²SCAN relaxation of the glass in our DFT code, 6 runs (101 atoms): 196 to 659 s each on 16 vCPUs (AMD EPYC, Intel Xeon).", "levels of the glass in our DFT code, once with HSE06 and twice with dielectric-dependent PBE0, 6 runs (101 atoms): 480 to 1,556 s each on 16 vCPUs (AMD EPYC, Intel Xeon).", "melt and quench of the insulator on the channel with PET-MAD, 10 runs (275 atoms): 1,076 to 1,880 s each on 16 vCPUs (AMD EPYC).", "r²SCAN relaxation of the stack in our DFT code, 10 runs (371 atoms): 205 to 982 s each on 16 vCPUs (AMD EPYC, Intel Xeon)."]}